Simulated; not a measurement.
{"formula": "Zn2CoWO6", "space_group": "R3", "property": "lattice thermal conductivity", "of": {"temperature_K": 600}, "method": {"name": "the phonons' Boltzmann equation with three-phonon, four-phonon and isotope scattering but none by spins, and wave-like tunnelling between branches, on forces from r²SCAN+U", "program": "The DFT code, phono3py 4.13 and FourPhonon 1.3, with our own scripts for the force constants", "known_error": "In our tests near 300 K, some in PBEsol, crystals that were too anharmonic for this method or had imaginary modes came out at 0.3 to 4 times the measured value."}, "notes": ["The crystal is taken as perfectly ordered, and any mixing of its elements on one kind of site, as in a solid solution, would usually lower the conductivity, and greatly if their masses differ widely.", "The forces are those of the antiferromagnetic state that was calculated, at 0 K. Heat that the spins carry is left out, and so is their scattering of phonons. That scattering would lower the lattice's part, above all where the spins are disordered. In our test at 300 K, MnF₂, MnO and MnTe, and NiO and Fe₂O₃ with a U, came out at 0.7 to 1.4 times their measured conductivities, but Cr₂O₃ at 3.4 times.", "An element's sites are numbered in the order in which the structure lists them.", "Wavevectors q are in the reciprocal axes of the conventional cell.", "The values leave out spin–orbit coupling.", "The remaining notes are on the crystal's structure and ground state.", "In our tests on oxides, the gap in r²SCAN with a U missed measured ones by 0.5 eV on average, and was about as often too wide as too narrow.", "r²SCAN+U can choose the wrong magnetic order, or give one to a crystal that really has none."], "caution": "Some of these results are doubtful; see the notes after them.", "structure": {"cell": {"a": 5.184, "c": 13.841}, "sites": [["Zn", "3a", 0, 0, 0], ["Zn", "3a", 0, 0, 0.4615], ["Co", "3a", 0, 0, 0.7103], ["W", "3a", 0, 0, 0.2124], ["O", "9b", 0.0147, 0.645, 0.9471], ["O", "9b", 0.0494, 0.3676, 0.7831]], "relaxed_in": "r²SCAN+U (U = 2.3 eV on Co and 3 eV on W)", "starting_structure": "a calculated one from the Materials Project"}, "values": {"conductivity_W_per_m_K": null}, "ground_state": {"method": "r²SCAN+U", "program": "dft", "energy_above_hull_meV_per_atom": 57, "magnetic_order": "antiferromagnetic"}, "notes_on_the_results": {"notes": ["The conductivity isn't settled, since at 600 K the calculated widths of its phonons are on average 10.9% of their frequencies, and we trust this perturbation theory only up to 8%. The fitted force constants give no imaginary phonon.", "The solution itself came to 1.67 W/(m K), as a mean over directions. That and the figures below may be far off, and count as no values. In our tests, crystals that were too anharmonic mostly came out at 0.4 to 0.9 times their measured conductivities, but CuI at 4 times. The force constants were fitted to the forces in 70 randomly displaced supercells, with Born charges found by perturbation theory with PBEsol+U, on the crystal as relaxed in that, with a U of 3.32 eV on Co and 6.2 eV on W.", "By direction, the solution came to 1.72 W/(m K) in the plane of a and b, and 1.56 along c.", "The heat capacity is 3.59 MJ/(m³ K). In displacements as large as classical thermal motion's, the cubic forces are 24% of the harmonic ones. The strongest bonds set that figure, which says little of a loosely held atom. Over all the modes, most of which carry little heat, the phonons' widths are on average 10.9% of their frequencies. Four-phonon collisions make 26% of the scattering of those that carry the heat.", "Half of the heat is carried by phonons below 62 cm⁻¹, and nine tenths below 293, in a spectrum that reaches 838 and whose widest gap runs from 749 to 813. Half is carried by free paths of over 6.4 nm, in modes that hold 0.60% of the heat capacity. Half is carried by phonons that are faster than 2.5 km/s, and half by those that live longer than 2.1 ps. These medians follow whichever modes still carry the heat, so more scattering can raise them.", "By frequency, in steps of 50 cm⁻¹ from zero, the shares of the heat are 41, 29, 9, 6, 3, 4, 4 and 1%, with 4% above 400. By branch, counted from the lowest at each wavevector, the first 6 carry 16, 26, 20, 11, 2 and 2%, and the other 24 together 23%.", "These are the 8 modes with the largest shares of the heat on this mesh of 1,089 wavevectors, each with its number of equivalent wavevectors, its frequency, speed and lifetime, and their joint share: branch 3 at q = (1/11, 0, 0), ×6, 41 cm⁻¹, 5.8 km/s, 5.2 ps, 6.7%; branch 1 at q = (1/11, 0, 0), ×6, 19 cm⁻¹, 2.8 km/s, 17 ps, 5.0%; branch 2 at q = (1/11, 0, 0), ×6, 21 cm⁻¹, 3.0 km/s, 13 ps, 4.5%; branch 1 at q = (0, 1/11, 1/3), ×6, 32 cm⁻¹, 2.9 km/s, 9.2 ps, 3.1%; branch 3 at q = (0, 0, 1/3), ×2, 45 cm⁻¹, 5.2 km/s, 6.0 ps, 2.9%; branch 2 at q = (1/11, 0, 1/3), ×6, 33 cm⁻¹, 2.8 km/s, 8.1 ps, 2.6%; branch 4 at q = (1/11, 1/11, 0), ×6, 72 cm⁻¹, 5.0 km/s, 2.7 ps, 2.1%; branch 2 at q = (1/11, 1/11, 0), ×6, 36 cm⁻¹, 3.0 km/s, 6.1 ps, 1.7%. The modes nearest Γ also stand for the longer waves that the mesh misses, so their shares, and those of the lowest frequencies, depend on the mesh. The four-phonon rates are sampled at random, so the lifetime and share of a mode that is scattered mostly that way can be far off.", "It would be 21% higher without four-phonon scattering, the same with one isotope of each element, and the same by relaxation times, which treat every collision as resisting the flow. Tunnelling between modes gives 47% of it, or 0.78 W/(m K), which is left out of the shares of the heat above. Our own correction for the longest sound waves, which phono3py's mesh samples poorly, gives 7% of the conductivity. In grains of 100 nm, whose walls scatter every phonon, it is 1.56 W/(m K), or 93% as much. That includes 0.78 W/(m K) of tunnelling, which was calculated again with the walls' scattering added to the modes' widths. Of the heat in those grains, tunnelling aside, half is carried below 72 cm⁻¹ and nine tenths below 304, and the lowest three branches carry 58%. With tunnelling, the conductivity within such a grain is 1.61 W/(m K) along a, 1.61 along b and 1.47 along c. Tunnelling isn't calculated again for the mean values without four-phonon scattering and with one isotope of each element, but is held at 0.78 W/(m K).", "By the fitted force constants, the lowest optical mode at Γ is 61 cm⁻¹, moving the atoms mostly along c, with 84% of its kinetic energy on Zn (83% on Zn2); and the lowest mode of the waves that double the cell, at q = (1/2, 0, 1/2), is 44 cm⁻¹, moving the atoms mostly along c, with 90% of its kinetic energy on Zn (85% on Zn2). A mode can be low because its atoms are heavy, so these shares needn't show which atom is held most loosely.", "At 600 K its phonons are strongly damped. Heat then also shifts their frequencies, which is left out, and can change the value by a third or more.", "A separate calculation of its harmonic spectrum, by frozen waves, found no imaginary mode at its own wavevectors.", "The remaining notes are on the crystal's structure and ground state.", "The crystal's relaxation began in space group P1 with 10 atoms in the primitive cell, and ended within 0.03 Å of the higher symmetry of space group R3."]}, "run_times": {"this_property": ["Drawing of randomly displaced supercells: 2 s on 4 vCPUs (AMD EPYC).", "r²SCAN+U single point, 74 runs (spin-polarised): from 15 s (60 atoms, 6 k-points) to 18 min (100 atoms, 6 k-points) on 16 vCPUs, summing to 1.7 h.", "PBEsol+U single point, 4 runs (20 atoms, spin-polarised): from 12 s to 18 s (both of those: 49 k-points) on 4 vCPUs (Intel Xeon), summing to 56 s.", "PBEsol+U single point (20 atoms, 196 k-points, spin-polarised): 16 s on 16 vCPUs (Intel Xeon).", "PBEsol+U search for the lowest filling of the orbitals, 2 runs (20 atoms, 16 k-points, spin-polarised, light settings): 8 to 71 s each on 4 vCPUs (Intel Xeon).", "PBEsol+U relaxation (20 atoms, 49 k-points, spin-polarised, 7 steps): 9 s on 16 vCPUs (Intel Xeon).", "PBEsol+U single point with band energies, 2 runs (20 atoms, 196 k-points, spin-polarised): 19 s (bands at 14 k-points) and 35 s (bands at 48 k-points) on 16 vCPUs (Intel Xeon).", "PBEsol+U DFPT permittivity and Born charges with their ground state (20 atoms, 81 k-points, further k-points of its own for the field's response, spin-polarised): 83 s on 16 vCPUs (Intel Xeon).", "phono3py and FourPhonon, phonon Boltzmann transport with three-phonon scattering and randomly sampled four-phonon processes, after a fit of force constants to given forces (10 atoms, 1,089 three-phonon q-points): 4.8 min on 16 vCPUs (AMD EPYC).", "Together these used 29 vCPU-hours."]}}